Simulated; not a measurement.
{"formula": "V4Rh3Ir2", "space_group": "C2/m", "property": "plasma frequency and Fermi velocity", "method": {"name": "r²SCAN", "program": "The DFT code and BoltzTraP2 26.3.1", "known_error": "In our tests on 28 metals, its plasma frequencies missed the measured ones by 13% in the median and were mostly too high, most of all in the magnets Fe and FeSn, at 1.7 and 2.6 times the measured."}, "notes": ["BoltzTraP2 interpolated the bands from 5811 irreducible k-points. The sums over the Fermi surface are at 300 K, without spin–orbit coupling. The plasma frequency is Drude's, unscreened. All electrons are taken to have one mean free path λ, which isn't calculated. Correlations that make electrons heavier are left out.", "These are the figures of the magnetic order that is given, and can change much with that order.", "The remaining notes are on the crystal's structure and ground state.", "r²SCAN can give a metal moments that are too large, or that the real one lacks, and can choose the wrong order."], "values": {"plasma_frequency_eV": 3.48, "rms_fermi_velocity_1e5_m_per_s": 2.86, "resistivity_times_mean_free_path_1e-16_ohm_m2": 12.9, "lowest_plasma_frequency_eV": 2.94, "highest_plasma_frequency_eV": 4.32, "resistivity_times_mean_free_path_along_best_axis_1e-16_ohm_m2": 8.11, "resistivity_times_mean_free_path_along_worst_axis_1e-16_ohm_m2": 19.9}, "structure": {"cell": {"a": 8.3, "b": 3.829, "c": 8.01, "beta": 105.5}, "sites": [["V", "4i", 0.0105, 0, 0.3345], ["V", "4i", 0.3359, 0, 0.1087], ["Rh", "2a", 0, 0, 0], ["Rh", "4i", 0.3345, 0, 0.4407], ["Ir", "4i", 0.3307, 0, 0.7789]], "relaxed_in": "r²SCAN", "starting_structure": "a calculated one from the Alexandria database"}, "ground_state": {"method": "r²SCAN", "program": "dft", "energy_above_hull_meV_per_atom": 71, "magnetic_order": "antiferromagnetic"}, "notes_on_the_results": {"notes": ["The plasma frequency is 4.32 eV along b, 3.02 normal to the bc plane and 2.94 along c, with a root mean square of 3.48. On their own k-mesh, these sums have 0.78 states per eV and atom at the Fermi level.", "The resistivity times λ is 8.11 × 10⁻¹⁶ Ω m² along b, 17.0 at 9° from a and 19.9 at 9° from the normal to the ab plane, with a harmonic mean of 12.9."]}, "run_times": {"this_property": ["r²SCAN single point with band energies, 32 runs (18 atoms, 392 k-points, spin-polarised): from 51 s (bands at 82 k-points) to 2.2 min (bands at 322 k-points) on 16 vCPUs, summing to 47 min.", "BoltzTraP2, band interpolation and Boltzmann transport, 4 runs (18 atoms, 30 bands): from 6 s (82 irreducible k-points) to 23 s (1,968 irreducible k-points) on 4 vCPUs (AMD EPYC), summing to 43 s.", "BoltzTraP2, band interpolation and Boltzmann transport (18 atoms, 30 bands, 5,811 irreducible k-points): 1.9 min on 32 vCPUs (AMD EPYC).", "Together these used 14 vCPU-hours."]}}